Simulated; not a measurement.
{"formula": "K2EuSi4O10F", "space_group": "P2_1/m", "property": "effective masses", "method": {"name": "r²SCAN without spin–orbit coupling or phonons, as the bare bands' conductivity masses, averaged over each edge's carriers at 300 K", "program": "The DFT code and BoltzTraP2 26.3.1"}, "notes": ["A carrier's mass is the harmonic mean over directions.", "The distance to the next band is the least at one k-point, among the states within 0.1 eV of the edge.", "A density-of-states mass is that of one band with both spins which would hold as many carriers.", "Spin–orbit coupling on its heavy atoms can change the masses markedly.", "The moments are held in their order, which a real crystal may have lost at 300 K. Another order, even of nearly the same energy, can halve or double a heavy mass.", "Values are capped at 50 mₑ. A heavier mass is only rough, and the interpolation's noise can make it far too light.", "Coordinates of k are in the reciprocal axes of the conventional cell.", "The remaining notes are on the crystal's structure and ground state.", "r²SCAN puts Eu's filled 4f levels too high, which narrows the gap of a compound of divalent Eu or closes it, and its volume can be 5% too small. It also binds trivalent Eu too weakly, by about 0.6 eV for each Eu atom beyond its usual error, in our test against measurement.", "Beside the open 4f shell of trivalent Ce, Eu or Yb, the gap in r²SCAN usually opens at the 4f levels, and was 4 to 8 times too narrow in our tests on five oxides.", "r²SCAN can choose the wrong magnetic order, or give one to a crystal that really has none."], "caution": "Some of these results are doubtful; see the notes after them.", "structure": {"cell": {"a": 11.667, "b": 8.538, "c": 11.836, "beta": 113.06}, "sites": [["K", "2e", 0.0095, 0.25, 0.4702], ["K", "2e", 0.0917, 0.25, 0.0823], ["K", "2e", 0.4686, 0.25, 0.0351], ["K", "2e", 0.5635, 0.25, 0.4434], ["Eu", "4f", 0.2893, 0.0054, 0.713], ["Si", "4f", 0.0069, 0.0705, 0.7553], ["Si", "4f", 0.2172, 0.5711, 0.9691], ["Si", "4f", 0.2522, 0.0722, 0.3813], ["Si", "4f", 0.3894, 0.5639, 0.2341], ["O", "2e", 0.2914, 0.25, 0.3566], ["O", "2e", 0.5862, 0.25, 0.7763], ["O", "2e", 0.8363, 0.25, 0.0369], ["O", "2e", 0.9556, 0.25, 0.7452], ["O", "4f", 0.0806, 0.0366, 0.6699], ["O", "4f", 0.0929, 0.0383, 0.9014], ["O", "4f", 0.1124, 0.0466, 0.2751], ["O", "4f", 0.2558, 0.0465, 0.5144], ["O", "4f", 0.2678, 0.5113, 0.1119], ["O", "4f", 0.3186, 0.5543, 0.9117], ["O", "4f", 0.3505, 0.5422, 0.3527], ["O", "4f", 0.4931, 0.5397, 0.7526], ["F", "2e", 0.332, 0.25, 0.79], ["F", "2e", 0.7537, 0.25, 0.3474]], "relaxed_in": "r²SCAN", "starting_structure": "a measured one from the Crystallography Open Database"}, "values": {"electron_mass_mₑ": "over 50", "electron_masses_by_direction_mₑ": {"along b": 28, "at 7° from [10−1]": "over 50", "at 7° from [101]": "over 50"}, "electron_density_of_states_mass_mₑ": 16, "effective_density_of_conduction_states_at_300_K_per_cm3": 1.5e+21, "conduction_bottom_at": "zone-boundary point k = (0.5, 0, −0.5)", "distance_to_the_next_conduction_band_of_its_spin_eV": 0.0, "distance_to_the_conduction_bottom_of_the_other_spin_eV": 3.72, "hole_mass_mₑ": "over 50", "hole_masses_by_direction_mₑ": {"along b": 36, "at 6° from c": "over 50", "at 6° from the normal to the bc plane": "over 50"}, "hole_density_of_states_mass_mₑ": 14, "effective_density_of_valence_states_at_300_K_per_cm3": 1.3e+21, "valence_top_at": "Γ", "distance_to_the_next_valence_band_of_its_spin_eV": 0.0, "distance_to_the_valence_top_of_the_other_spin_eV": 0.91}, "ground_state": {"method": "r²SCAN", "program": "dft", "energy_above_hull_meV_per_atom": 0, "magnetic_order": "ferromagnetic", "kind_of_order_is_decided_in_this_method": false}, "notes_on_the_results": {"notes": ["The conduction band comes within 0.02 eV of its bottom at Γ too.", "Electrons, whose edge lies at the zone-boundary point k = (0.5, 0, −0.5): 28.0 mₑ along b, 1500 at 7° from [10−1] and over 2200 at 7° from [101], with a harmonic mean of 81. Their band comes within 0.02 eV of that edge at Γ, where the gap counts as direct. Their density-of-states mass, that of one band with both spins which would hold as many carriers as all their valleys do, is 15.5 mₑ. Two bands of one spin meet at the edge, to within 5 meV. The other spin's edge lies about 3.72 eV higher.", "Holes, whose edge lies at Γ: 36.5 mₑ along b, 420 at 6° from c and 480 at 6° from the normal to the bc plane, with a harmonic mean of 94. Their density-of-states mass, that of one band with both spins which would hold as many carriers as all their valleys do, is 13.5 mₑ. At the edge's own wavevector, the next band of its spin lies 0.02 eV lower. Among the states within 0.1 eV of the edge, that vertical distance falls to zero. The other spin's edge lies about 0.91 eV lower.", "HSE06 puts the valence top at zone-boundary point k = (0, 0.5, 0), so the holes' masses may differ from these.", "The gap of these bands, 0.86 eV, is well under HSE06's, 4.22, so their edges may be other states than the real ones, or have other shapes.", "The remaining notes are on the crystal's structure and ground state.", "Its Eu has a moment of about 6 μB, which marks it as trivalent, or nearly so. The real trivalent ion has no moment in its ground state, since its orbital moment, which is left out here, cancels its spin. r²SCAN also puts its one empty majority-spin 4f level at or just above the Fermi level, which closes any real gap or makes it far too narrow.", "The magnetic order is undecided, since the lowest states are too close to rank with confidence."], "on_the_method": {"known_error": "We have no test on magnets or on bands as narrow as its electrons' and holes', whose masses depend strongly on the functional, and whose real carriers often hop as small polarons."}}, "run_times": {"this_property": ["r²SCAN single point with band energies, 7 runs (72 atoms, 48 k-points, spin-polarised): from 77 s (bands at 1 k-point) to 7.1 min (bands at 160 k-points) on 16 vCPUs (AMD EPYC), summing to 32 min.", "BoltzTraP2, band interpolation and Boltzmann transport (72 atoms, 16 bands, 41 irreducible k-points): 3 s on 4 vCPUs (AMD EPYC).", "Together these used 8.6 vCPU-hours."]}}